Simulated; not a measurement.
{"formula": "LiPdF6", "space_group": "R-3", "property": "orbital make-up of the electronic states", "method": {"name": "r²SCAN, with Löwdin's projections of the states", "program": "our DFT code", "known_error": "In our tests on 61 crystals, our DFT code and VASP agreed within 0.05 eV on a centre and 1 point on a share nine times in ten, but another choice of orbitals often changes a share by 10 to 60% of itself, and typically moves a centre by 0.1 eV, or by 0.3 for an early metal's d and 0.7 for a metal's p."}, "notes": ["Our DFT code projects the states on free atoms' orbitals, made orthogonal by Löwdin's method, and our own script averages over energy, so counts and shares are approximate.", "A shell's centre is the mean energy of the middle 80% of its filled states, over all its element's atoms, and its marks are the means around their 10% and 90% points. Its count includes its share of the bonds, so a formally empty shell has one too.", "What a shell has below the lowest energy that is counted, as in the 2s bands of N, O and F, is left out, so its count can be short.", "Energies are from the Fermi level, and states are counted down to −12 eV. A shell may have gaps between its marks, so its centre is a mean and needn't be a level. Weight in a distant band can pull a mark far out, and the centre too.", "Densities of states are of both spins, and are converged to about 5%, except beside narrow peaks and in dips. Those at the Fermi level are averaged over about 0.1 eV, so beside a steep edge they take in its tail.", "The rest of the states lies in shells that aren't named, such as most elements' outer s, or in no orbital, as between the atoms. Most metals' empty p shells aren't projected on, so their neighbours' counts and shares take in part of that weight.", "The remaining notes are on the crystal's structure and ground state.", "Without a U, r²SCAN can turn an insulating oxide or halide with moments into a metal.", "r²SCAN can give a metal moments that are too large, or that the real one lacks, and can choose the wrong order."], "caution": "The crystal's structure or ground state is in some doubt; see the notes after the results.", "structure": {"cell": {"a": 4.908, "c": 13.351}, "sites": [["Li", "3a", 0, 0, 0], ["Pd", "3b", 0, 0, 0.5], ["F", "18f", 0.0139, 0.3611, 0.2479]], "relaxed_in": "r²SCAN", "starting_structure": "a calculated one, made by putting other elements into a structure from the Materials Project or the Crystallography Open Database and relaxing it with the learned potential PET-OMat"}, "values": {"filled_shells": {"Pd 4d": {"electrons_per_atom": 7.3, "centre_eV": -4.29, "lower_mark_eV": -6.2, "upper_mark_eV": -0.3}, "F 2p": {"electrons_per_atom": 5.5, "centre_eV": -2.39, "lower_mark_eV": -5.2, "upper_mark_eV": -0.8}}, "states_at_the_fermi_level_per_eV_per_atom": 0.63, "mean_states_per_eV_per_atom_in_ranges_from_the_fermi_level": {"−1.5 to 0 eV": 0.92, "−0.3 to 0 eV": 0.81, "0 to 0.3 eV": 0.42, "0 to 1.5 eV": 0.085}, "shares_at_the_fermi_level_percent": {"F 2p": 64, "Pd 4d": 34, "the rest": 2}, "states_at_the_fermi_level_per_eV_per_atom_of_its_element": {"Pd 4d": 1.71, "F 2p": 0.53}}, "ground_state": {"method": "r²SCAN", "program": "our DFT code", "energy_above_hull_meV_per_atom": 0, "magnetic_order": "ferromagnetic"}, "notes_on_the_results": {"notes": ["Within 1.5 eV of the Fermi level the density of states, per eV and atom and averaged over about 0.1 eV, is highest (2.30) at the lower end of that range. Within 1.5 eV of the Fermi level it is lowest (0.000) at +1.45 eV.", "The remaining notes are on the crystal's structure and ground state.", "The Pd ions lie on a symmetry axis and, by a rough count from the net moment, may have their d level partly filled. Uniform strains that split it led to no clearly lower state, but no run started from a Jahn–Teller distortion that alternates from ion to ion. So r²SCAN could have missed a gap that needs such a distortion, or an order of the orbitals or charges."]}, "run_times": {"this_property": ["Our DFT code, r²SCAN single point with density of states (8 atoms, 9×9×9 k-mesh, 16×16×16 k-mesh for the density of states, spin-polarised): 38 s on 16 vCPUs (Intel Xeon)."]}}